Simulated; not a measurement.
{"formula": "CaY(BO3)2", "space_group": "R-3", "property": "magnetic moments under pressure", "method": {"name": "r²SCAN, from cells of slightly less and more volume with the shape and atoms relaxed, at 0 K", "program": "dft", "known_error": "In our tests of r²SCAN on three strongly magnetic metals, the net moment's fall with pressure was within 12% of the measured one in two of them, but three times too small in YFe₂, and in 29 crystals whose d ln m/d ln V was 1 or more, another meta-GGA found no magnetic order in half, and typically differed by a factor of two in the rest."}, "notes": ["The remaining notes are on the crystal's structure and ground state.", "r²SCAN can give a metal moments that are too large, or that the real one lacks, and can choose the wrong order."], "caution": "The crystal's structure or ground state is in some doubt; see the notes after the results.", "structure": {"cell": {"a": 5.01, "c": 16.971}, "sites": [["Ca", "3a", 0, 0, 0], ["Y", "3b", 0, 0, 0.5], ["B", "6c", 0, 0, 0.2479], ["O", "18f", 0.0088, 0.2773, 0.2476]], "relaxed_in": "r²SCAN", "starting_structure": "a calculated one from the Alexandria database"}, "values": {"log_moment_slope_with_log_volume": 0.11, "hydrostatic_bulk_modulus_GPa": 97.8}, "ground_state": {"method": "r²SCAN", "program": "dft", "energy_above_hull_meV_per_atom": 128, "magnetic_order": "ferromagnetic", "kind_of_order_is_decided_in_this_method": false}, "notes_on_the_results": {"notes": ["With 2% less and more volume (steps of 0.02 in ln V), and the shape and atoms relaxed, in the same magnetic order, the pressure changes by +2.05 and −1.87 GPa, which is a bulk modulus of 97.8 GPa. Each 1% of volume changes a by 0.18% and c by 0.63%.", "The integral of the spin density's size, which is 0.12 μB per atom, changes by −0.22% when squeezed and by +0.22% when stretched, so d ln m/d ln V is 0.11. The net moment doesn't change.", "The remaining notes are on the crystal's structure and ground state.", "The magnetic order is undecided, since a rougher run with opposed spins, which are slight within the atomic spheres, ended near or below parallel spins and wasn't followed up.", "The crystal's carriers and moments are those of holes in its anions' p bands. A functional without exact exchange spreads such holes too far, and so can a hybrid on the same symmetric structure. A real crystal would probably trap them, on single anions or in bonds between two, and not be a magnetic metal."]}, "run_times": {"this_property": ["r²SCAN relaxation in a fixed cell, 5 runs (10 atoms, 700 k-points, spin-polarised): from 19 s (2 steps) to 30 s (5 steps) on 16 vCPUs (Intel Xeon), summing to 1.9 min."]}}